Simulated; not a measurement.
{"series": "Core levels after adsorption of PH3 on the bare (100) faces of cubic nitrides and carbides", "what_changes": "the compound", "about": "These values are gathered from the members' own records, and the series may have further members that aren't given here. A pair of members is compared in the methods that have both. The methods disagree on it if two put it in opposite orders, each by more than any stated margin, and it's otherwise too close to tell if one is within that margin. Signs are counted likewise. A percentage is null where the mean size is within the margin. Agreement between methods doesn't show that they're right.", "quantities": [{"quantity": "P 2p3/2 binding energy from the Fermi level, in eV", "methods_and_checks": ["Plane-wave PAW DFT in VASP 6.6.1, as the difference of total energies with and without a core hole, corrected on a surface for the hole's periodic images. Each functional takes the same structure, which r²SCAN+rVV10 in our DFT code relaxed, mostly from a learned potential's proposal. Each element's binding energies are tied to one measured line, so the functionals' agreement on their size shows little, and it's their changes between members that test them. The runs have a frozen core, and on our test molecules r²SCAN's 2p shifts of Al, Si, P and S were on average 6 to 7% larger than all-electron PySCF's, by up to 0.6 eV, and some metals' were off by as large a share or more. A small shift whose initial- and final-state parts nearly cancel can be off by a larger one. A member with unlike atoms of an element gives the sort that its note names. Unless the quantity names an element, that atom can be of another element from one member to the next, as the one that binds comes first. Outside metals each face has its own zero, its vacuum level, so a change of binding energy between faces includes that of their potentials, and spectra wouldn't show it as it stands. Members can differ in their site and coverage, and their own records have the known errors."], "members": [{"member": "bare TiN(100)", "note": "2p3/2 of P in PH3, bonded to 3 H, and to Ti of the surface; its sort is unchecked against measurements", "r²SCAN": 131.82, "RPBE": 131.68, "PBEsol": 131.69}, {"member": "bare cubic TaN(100), distorted", "note": "2p3/2 of P in PH3, bonded to 3 H, and to Ta of the surface; its own record has a doubt; its sort is unchecked against measurements. Here the slab is probably too thin or too distorted, so Ta's lines may be off by 0.8 eV, which can be most of a shift, and others are less sure.", "r²SCAN": 131.85, "RPBE": 131.73, "PBEsol": 131.69}], "agreement": {"margin": 0.1, "all methods": {"on_each_member's_sign": {"agree": 2, "disagree": 0}, "on_each_pair's_order": {"agree": 0, "disagree": 0, "too_close_to_tell": 1}}, "RPBE against r²SCAN": {"on_each_member's_sign": {"agree": 2, "disagree": 0}, "on_each_pair's_order": {"agree": 0, "disagree": 0, "too_close_to_tell": 1}, "mean_difference": -0.13, "mean_absolute_difference_as_percent_of_the_mean_size": 0.1, "mean_absolute_difference_in_changes_between_members_as_percent_of_their_mean_size": null}, "PBEsol against r²SCAN": {"on_each_member's_sign": {"agree": 2, "disagree": 0}, "on_each_pair's_order": {"agree": 0, "disagree": 0, "too_close_to_tell": 1}, "mean_difference": -0.145, "mean_absolute_difference_as_percent_of_the_mean_size": 0.1, "mean_absolute_difference_in_changes_between_members_as_percent_of_their_mean_size": null}}}, {"quantity": "shift from free PH3's P bonded to 3 H, in eV", "methods_and_checks": ["Plane-wave PAW DFT in VASP 6.6.1, as the difference of total energies with and without a core hole, corrected on a surface for the hole's periodic images. Each functional takes the same structure, which r²SCAN+rVV10 in our DFT code relaxed, mostly from a learned potential's proposal. Each element's binding energies are tied to one measured line, so the functionals' agreement on their size shows little, and it's their changes between members that test them. The runs have a frozen core, and on our test molecules r²SCAN's 2p shifts of Al, Si, P and S were on average 6 to 7% larger than all-electron PySCF's, by up to 0.6 eV, and some metals' were off by as large a share or more. A small shift whose initial- and final-state parts nearly cancel can be off by a larger one. A member with unlike atoms of an element gives the sort that its note names. Unless the quantity names an element, that atom can be of another element from one member to the next, as the one that binds comes first. Outside metals each face has its own zero, its vacuum level, so a change of binding energy between faces includes that of their potentials, and spectra wouldn't show it as it stands. Members can differ in their site and coverage, and their own records have the known errors."], "members": [{"member": "bare TiN(100)", "note": "2p3/2 of P in PH3, bonded to 3 H, and to Ti of the surface; counted from free PH3's P bonded to 3 H; its sort is unchecked against measurements", "r²SCAN": -2.51, "RPBE": -2.73, "PBEsol": -2.45}, {"member": "bare cubic TaN(100), distorted", "note": "2p3/2 of P in PH3, bonded to 3 H, and to Ta of the surface; counted from free PH3's P bonded to 3 H; its own record has a doubt; its sort is unchecked against measurements. Here the slab is probably too thin or too distorted, so Ta's lines may be off by 0.8 eV, which can be most of a shift, and others are less sure.", "r²SCAN": -1.91, "RPBE": -2.13, "PBEsol": -1.86}], "agreement": {"margin": 0.1, "all methods": {"on_each_member's_sign": {"agree": 2, "disagree": 0}, "on_each_pair's_order": {"agree": 1, "disagree": 0}}, "RPBE against r²SCAN": {"on_each_member's_sign": {"agree": 2, "disagree": 0}, "on_each_pair's_order": {"agree": 1, "disagree": 0}, "mean_difference": -0.22, "mean_absolute_difference_as_percent_of_the_mean_size": 10.0, "mean_absolute_difference_in_changes_between_members_as_percent_of_their_mean_size": 0.0}, "PBEsol against r²SCAN": {"on_each_member's_sign": {"agree": 2, "disagree": 0}, "on_each_pair's_order": {"agree": 1, "disagree": 0}, "mean_difference": 0.055, "mean_absolute_difference_as_percent_of_the_mean_size": 2.5, "mean_absolute_difference_in_changes_between_members_as_percent_of_their_mean_size": 1.7}}}, {"quantity": "shift from the substrate's own line, of a surface atom that the species has changed, in eV", "methods_and_checks": ["Plane-wave PAW DFT in VASP 6.6.1, as the difference of total energies with and without a core hole, corrected on a surface for the hole's periodic images. Each functional takes the same structure, which r²SCAN+rVV10 in our DFT code relaxed, mostly from a learned potential's proposal. Each element's binding energies are tied to one measured line, so the functionals' agreement on their size shows little, and it's their changes between members that test them. The runs have a frozen core, and on our test molecules r²SCAN's 2p shifts of Al, Si, P and S were on average 6 to 7% larger than all-electron PySCF's, by up to 0.6 eV, and some metals' were off by as large a share or more. A small shift whose initial- and final-state parts nearly cancel can be off by a larger one. A member with unlike atoms of an element gives the sort that its note names. Unless the quantity names an element, that atom can be of another element from one member to the next, as the one that binds comes first. Outside metals each face has its own zero, its vacuum level, so a change of binding energy between faces includes that of their potentials, and spectra wouldn't show it as it stands. Members can differ in their site and coverage, and their own records have the known errors."], "members": [{"member": "bare TiN(100)", "note": "2p3/2 of surface Ti bonded to 5 N, and to P of the species; its sort is unchecked against measurements", "r²SCAN": 0.01, "RPBE": -0.01, "PBEsol": -0.01}, {"member": "bare cubic TaN(100), distorted", "note": "4f7/2 of surface Ta bonded to 5 N, and to P of the species; its own record has a doubt; its sort is unchecked against measurements. Here the slab is probably too thin or too distorted, so Ta's lines may be off by 0.8 eV, which can be most of a shift, and others are less sure.", "r²SCAN": -0.22, "RPBE": -0.25, "PBEsol": -0.25}], "agreement": {"margin": 0.1, "all methods": {"on_each_member's_sign": {"agree": 1, "disagree": 0, "too_close_to_tell": 1}, "on_each_pair's_order": {"agree": 1, "disagree": 0}}, "RPBE against r²SCAN": {"on_each_member's_sign": {"agree": 1, "disagree": 0, "too_close_to_tell": 1}, "on_each_pair's_order": {"agree": 1, "disagree": 0}, "mean_difference": -0.025, "mean_absolute_difference_as_percent_of_the_mean_size": 21.7, "mean_absolute_difference_in_changes_between_members_as_percent_of_their_mean_size": 4.3}, "PBEsol against r²SCAN": {"on_each_member's_sign": {"agree": 1, "disagree": 0, "too_close_to_tell": 1}, "on_each_pair's_order": {"agree": 1, "disagree": 0}, "mean_difference": -0.025, "mean_absolute_difference_as_percent_of_the_mean_size": 21.7, "mean_absolute_difference_in_changes_between_members_as_percent_of_their_mean_size": 4.3}}}]}